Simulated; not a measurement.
{"formula": "Sr2Ga3Al", "space_group": "P-6m2", "property": "electric field gradients and quadrupole couplings", "method": {"name": "r²SCAN", "program": "dft", "known_error": "In our tests on 74 crystals, 83 quadrupole couplings of various elements lay typically 10% from the measured ones, and within 25% four times in five, though small ones can be far off."}, "notes": ["The gradients are for atoms at rest. Vzz is the tensor's principal value of largest size. A coupling is the size of eQVzz/h, for the isotope's tabulated quadrupole moment Q (Stone, IAEA, INDC(NDS)-0833, 2021). A site's number counts its element's sites in the structure's order."], "caution": "Some of these results are doubtful; see the notes after them.", "values": {"sites": {"Sr": {"Vzz_1e21_V_per_m2": -0.82, "asymmetry": 0.0, "isotope": "87Sr", "quadrupole_coupling_size_MHz": 6.05, "highest_NQR_line_MHz": 1.01}, "Ga1": {"Vzz_1e21_V_per_m2": 4.06, "asymmetry": 0.0, "isotope": "69Ga", "quadrupole_coupling_size_MHz": 16.8, "highest_NQR_line_MHz": 8.39}, "Ga2": {"Vzz_1e21_V_per_m2": 5.02, "asymmetry": 0.0, "isotope": "69Ga", "quadrupole_coupling_size_MHz": 20.8, "highest_NQR_line_MHz": 10.4}, "Ga3": {"Vzz_1e21_V_per_m2": 3.48, "asymmetry": 0.0, "isotope": "69Ga", "quadrupole_coupling_size_MHz": 14.4, "highest_NQR_line_MHz": 7.19}, "Al": {"Vzz_1e21_V_per_m2": 1.83, "asymmetry": 0.0, "Vzz_axis": "along c", "isotope": "27Al", "quadrupole_coupling_size_MHz": 6.49, "highest_NQR_line_MHz": 1.95}}}, "structure": {"cell": {"a": 4.351, "c": 9.605}, "sites": [["Sr", "2g", 0, 0, 0.2471], ["Ga", "1c", "1/3", "2/3", 0], ["Ga", "1d", "1/3", "2/3", 0.5], ["Ga", "1e", "2/3", "1/3", 0], ["Al", "1f", "2/3", "1/3", 0.5]], "relaxed_in": "r²SCAN", "starting_structure": "a calculated one from the Materials Project"}, "ground_state": {"method": "r²SCAN", "program": "dft", "energy_above_hull_meV_per_atom": 3, "magnetic_order": "none"}, "notes_on_the_results": {"notes": ["By Löwdin's projections, Al's p orbital along the axis of Vzz holds 0.76 electrons, and the two across it 0.72 each on average. These counts move charge from anions to cations, so they compare only between sites with like neighbours, and to about 0.03 electron. In our tests an imbalance of under 0.2 electron followed the gradient poorly.", "At Sr, Ga1, Ga2 and Ga3, a coarser mesh of k-points may change the gradient by up to a quarter, or by 0.04 × 10²¹ V/m² where it is small."]}, "run_times": {"this_property": ["r²SCAN single point with electric field gradients (6 atoms, 3,249 k-points): 10 s on 16 vCPUs (AMD EPYC).", "r²SCAN single point with electric field gradients (6 atoms, 1,575 k-points): 22 s on 4 vCPUs (AMD EPYC).", "r²SCAN single point (6 atoms, 720 k-points): 15 s on 4 vCPUs (AMD EPYC).", "Together these used 5.1 vCPU-minutes."]}}